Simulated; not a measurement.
{"formula": "Ba2Pd6SiAs", "space_group": "R-3m", "property": "orbital make-up of the electronic states", "method": {"name": "r²SCAN, with Löwdin's projections of the states", "program": "our DFT code", "known_error": "In our tests on 61 crystals, our DFT code and VASP agreed within 0.05 eV on a centre and 1 point on a share nine times in ten, but another choice of orbitals often changes a share by 10 to 60% of itself, and typically moves a centre by 0.1 eV, or by 0.3 for an early metal's d and 0.7 for a metal's p."}, "notes": ["Our DFT code projects the states on free atoms' orbitals, made orthogonal by Löwdin's method, and our own script averages over energy, so counts and shares are approximate.", "A shell's centre is the mean energy of the middle 80% of its filled states, over all its element's atoms, and its marks are the means around their 10% and 90% points. Its count includes its share of the bonds, so a formally empty shell has one too.", "Energies are from the Fermi level, and states are counted down to −12 eV, or −17 for Ba 5p, Si 3p, As 4s and As 4p. A shell may have gaps between its marks, so its centre is a mean and needn't be a level. Weight in a distant band can pull a mark far out, and the centre too.", "Densities of states are of both spins, and are converged to about 5%, except beside narrow peaks and in dips. Those at the Fermi level are averaged over about 0.1 eV, so beside a steep edge they take in its tail.", "The rest of the states lies in shells that aren't named, such as most elements' outer s, or in no orbital, as between the atoms. Most metals' empty p shells aren't projected on, so their neighbours' counts and shares take in part of that weight.", "The empty d shell of Ba is projected on for the shares, and not for the counts.", "The d shell of Ba is wide enough to take in part of the neighbours' states, so its weight at the Fermi level can be too high.", "These states are calculated without spin–orbit coupling, which would split Ba 5p."], "structure": {"cell": {"a": 6.712, "c": 16.411}, "sites": [["Ba", "6c", 0, 0, 0.2845], ["Pd", "18h", 0.136, 0.864, 0.1113], ["Si", "3a", 0, 0, 0], ["As", "3b", 0, 0, 0.5]], "relaxed_in": "r²SCAN", "starting_structure": "a calculated one from the Alexandria database"}, "values": {"filled_shells": {"Ba 5p": {"electrons_per_atom": 6.0, "centre_eV": -13.78, "lower_mark_eV": -14.0, "upper_mark_eV": -13.3}, "Pd 4d": {"electrons_per_atom": 9.4, "centre_eV": -3.05, "lower_mark_eV": -4.7, "upper_mark_eV": -1.8}, "Si 3p": {"electrons_per_atom": 3.0, "centre_eV": -3.58, "lower_mark_eV": -6.0, "upper_mark_eV": -0.8}, "As 4s": {"electrons_per_atom": 1.5, "centre_eV": -12.16, "lower_mark_eV": -12.6, "upper_mark_eV": -8.2}, "As 4p": {"electrons_per_atom": 3.9, "centre_eV": -3.98, "lower_mark_eV": -6.2, "upper_mark_eV": -0.9}}, "states_at_the_fermi_level_per_eV_per_atom": 0.42, "mean_states_per_eV_per_atom_in_ranges_from_the_fermi_level": {"−1.5 to 0 eV": 0.38, "−0.3 to 0 eV": 0.26, "0 to 0.3 eV": 0.51, "0 to 1.5 eV": 0.4}, "shares_at_the_fermi_level_percent": {"Pd 4d": 36, "Si 3p": 20, "Ba 5d": 16, "As 4p": 6, "As 4s": 2, "the rest": 20}, "states_at_the_fermi_level_per_eV_per_atom_of_its_element": {"Ba 5d": 0.33, "Pd 4d": 0.26, "Si 3p": 0.86, "As 4s": 0.078, "As 4p": 0.24}}, "ground_state": {"method": "r²SCAN", "program": "our DFT code", "energy_above_hull_meV_per_atom": 22, "magnetic_order": "none"}, "notes_on_the_results": {"notes": ["Within 1.5 eV of the Fermi level the density of states, per eV and atom and averaged over about 0.1 eV, is highest (0.68) at −0.70 eV. Within 1.5 eV of the Fermi level it is lowest (0.082) at −0.40 eV."]}, "run_times": {"this_property": ["Our DFT code, r²SCAN single point with density of states, 2 runs (10 atoms, 7×7×7 k-mesh, 12×12×12 k-mesh for the density of states): 22 s each on 16 vCPUs (AMD EPYC).", "Of these, the runs added for the analysis of the shells (methods run: r²SCAN) used 5.9 vCPU-minutes.", "Of these, the runs added for the analysis of the Fermi level (methods run: r²SCAN) used 5.9 vCPU-minutes.", "A calculation may also rest on runs that weren't added for it."]}}